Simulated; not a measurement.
{"formula": "MnCr2S4", "space_group": "Fd-3m", "property": "relaxed structure and ground state", "method": {"name": "BEEF-vdW", "program": "VASP 6.6.1", "in_general": "The crystal is relaxed with density functional theory in VASP, a plane-wave PAW code, using BEEF-vdW, a nonlocal van der Waals functional that was trained on molecules, solids and surfaces, with spin. DFT starts from a learned potential's guess (PET-MAD or PET-OMat) where that lies near the starting structure, and from the starting structure too where the guess goes far. A few collinear magnetic orders are tried wherever a moment survives, and the relaxation keeps the starting symmetry unless such an order lowers it. All this is at 0 K, for perfectly ordered crystals, without zero-point energy, spin–orbit coupling or a Hubbard U. VASP gives the energies, forces and stresses, and our own optimiser moves the atoms and the cell, with the stress corrected for the finite cutoff."}, "caution": "Some of these results are doubtful; see the notes after them.", "structure": {"origin_choice": 2, "cell": {"a": 10.164}, "sites": [["Mn", "8a", 0.125, 0.125, 0.125], ["Cr", "16d", 0.5, 0.5, 0.5], ["S", "32e", 0.2611, 0.2611, 0.2611]], "relaxed_in": "BEEF-vdW", "starting_structure": "a measured one from the Crystallography Open Database", "before_relaxation": {"space_group": "Fd-3m", "origin_choice": 2, "cell": {"a": 10.11}, "sites": [["Mn", "8a", 0.125, 0.125, 0.125], ["Cr", "16d", 0.5, 0.5, 0.5], ["S", "32e", 0.2613, 0.2613, 0.2613]]}}, "values": {"volume_Å3_per_atom": 18.75, "density_g_per_cm3": 3.63, "formation_energy_eV_per_atom": -0.811, "band_gap_eV": 0.9, "least_direct_gap_eV": 0.93, "magnetic_order": "ferrimagnetic", "net_spin_moment_μB_per_formula_unit": 6.0, "largest_atomic_spin_moment_μB": 4.05}, "measured": ["Measured at an unlisted temperature: a = 10.110 Å (Raccah et al., Journal of Applied Physics, 1966; COD 9012044). The relaxed volume is 1.6% larger. In the measured cell, the relaxed fractional coordinates put every atom within 0.01 Å of its measured place."], "notes_on_the_results": {"notes": ["Relaxed MnCr₂S₄: space group Fd-3m, 14 atoms in the primitive cell, 18.75 Å³ per atom, 3.63 g/cm³", "Neighbours: Mn has 4 S at 2.40 Å [MnS₄ tetrahedron]. Cr has 6 S at 2.43 Å [CrS₆ octahedron, angles 85 to 95°]. S has 1 Mn at 2.40 Å and 3 Cr at 2.43 Å. The shortest Cr–Cr distance is 3.59 Å.", "Formation energy: −0.811 eV per atom, from α-Mn (space group I-43m, taken as ferrimagnetic, unlike the real metal), antiferromagnetic bcc Cr (space group Im-3m) and orthorhombic S₈ (space group Fddd).", "Magnetism: ferrimagnetic, with a net moment of 6.00 μB per formula unit (μ₀M = 0.533 T). Spins are parallel out to 3.59 Å, and opposed in half of the Cr–Mn pairs at 4.21 Å and in all of the Mn–Mn pairs at 4.40 Å. The moments within atomic spheres, whose radii are about 0.4 of each atom's shortest bond and so grow with it, are Mn 4.05 and −3.98; Cr 2.79; S −0.08 μB.", "This is the lowest state found from eight collinear starts. On the structure relaxed from parallel spins, rougher runs with fewer k-points give the states these energies in meV per Mn or Cr atom, by the share of pairs that are opposed: this order (none of Cr–Cr at 3.61 Å and half of Cr–Mn at 4.23 Å), −10.0; Cr opposed to Mn (none of Cr–Cr at 3.61 Å and all of Cr–Mn at 4.23 Å), −0.7; parallel, 0. With each relaxed and with the full k-points, this state lies 12.0 meV per Mn or Cr atom below parallel spins. The list leaves out further states, from +5.2 up.", "This order shifts atoms by up to 0.01 Å, which is averaged out in the structure above.", "Band gap (BEEF-vdW): 0.90 eV, indirect, from W to X. Both edges belong to the majority spin. The least direct gap within one spin is 0.93 eV, at X."]}, "run_times": {"this_calculation": ["VASP, BEEF-vdW single point, 12 runs (14 atoms, spin-polarised): from 55 s (3×3×3 k-mesh, light settings) to 3.3 min (5×5×5 k-mesh) on 16 vCPUs, summing to 20 min.", "The learned potential PET-OMat, finite-difference Hessian to precondition DFT's relaxation, 4 runs (14 atoms): 7 to 9 s each on 4 vCPUs (Intel Xeon), summing to 32 s.", "VASP, BEEF-vdW relaxation, 4 runs (14 atoms, spin-polarised): from 2.9 min (16 k-points, 3 steps) to 8.4 min (4×4×4 k-mesh, 3 steps) on 16 vCPUs (AMD EPYC), summing to 25 min.", "VASP, BEEF-vdW single point with band energies (14 atoms, 5×5×5 k-mesh, bands at 35 k-points, spin-polarised): 6.6 min on 16 vCPUs (AMD EPYC).", "Together these used 14 vCPU-hours."]}}